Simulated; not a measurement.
{"formula": "K6IBr3Cl2", "space_group": "C2/m", "property": "relaxed structure and formation energy", "method": {"name": "r²SCAN+rVV10", "program": "dft"}, "notes": ["A learned potential took the relaxation's first steps, and DFT finished it. No distortion of lower symmetry was looked for, except any that an order of spins or orbitals brings, so the crystal may be unstable against one.", "The values with spin–orbit coupling rest on a further run, with no atom moved. All the others leave it out.", "The hull is built from a list of measured and predicted phases of these elements, in the same method. Most of those were relaxed by a learned potential and then loosely by DFT, which in a few left the potential's cell as it was.", "A label such as K1 counts that element's sites, in the structure's order.", "The formation energy is relative to bcc K, solid I₂, solid Br₂ and Cl₂ molecules.", "Our list of phases has no other structure of this formula, so none was compared.", "The gap of a halide in r²SCAN+rVV10 is typically 25 to 35% too narrow, by our tests.", "With spin–orbit coupling a gap in r²SCAN+rVV10 is usually too narrow, so it needn't be nearer the real one than the gap without."], "values": {"formation_energy_eV_per_atom": -2.021, "energy_above_hull_meV_per_atom": 14, "cohesive_energy_eV_per_atom": 3.19, "band_gap_eV": 4.81, "gap_is_direct": true, "least_direct_gap_eV": 4.81, "density_g_per_cm3": 2.68, "volume_Å3_per_atom": 34.73, "magnetic_order": "none", "formation_energy_with_spin_orbit_eV_per_atom": -2.017, "band_gap_with_spin_orbit_eV": 4.62, "least_direct_gap_with_spin_orbit_eV": 4.62, "dimensions_of_bonding": 3, "is_polar": false, "nearest_neighbours_Å": {"K–Br": 3.16, "K–Cl": 3.18, "K–I": 3.38}, "neighbours": {"K1": "3 Br (1 at 3.16 and 2 at 3.29 Å), 2 Cl at 3.19 Å and 1 I at 3.38 Å [KBr₃Cl₂I octahedron, angles 85 to 93°]", "K2": "2 Cl at 3.18 and 3.19 Å, 3 Br (1 at 3.20, 1 at 3.34 and 1 at 3.35 Å) and 1 I at 3.38 Å [KCl₂Br₃I octahedron, angles 86 to 93°]", "I": "6 K at 3.38 Å", "Br1": "6 K (2 at 3.16 and 4 at 3.34 Å)", "Br2": "6 K (2 at 3.20, 2 at 3.29 and 2 at 3.35 Å)", "Cl": "6 K (2 at 3.18 and 4 at 3.19 Å)"}, "lowest_mixture_of_other_formulas": [{"formula": "KBr", "space_group": "Fm-3m", "share_of_atoms": 0.5, "formation_energy_eV_per_atom": -1.979, "structure_is_from": "the Materials Project"}, {"formula": "KCl", "space_group": "Fm-3m", "share_of_atoms": 0.333, "formation_energy_eV_per_atom": -2.288, "structure_is_from": "the Materials Project"}, {"formula": "KI", "space_group": "Fm-3m", "share_of_atoms": 0.167, "formation_energy_eV_per_atom": -1.693, "structure_is_from": "the Materials Project"}], "energy_above_that_mixture_meV_per_atom": 14}, "structure": {"cell": {"a": 7.997, "b": 13.841, "c": 7.993, "beta": 109.59}, "sites": [["K", "4i", 0.2708, 0, 0.7542], ["K", "8j", 0.2406, 0.3233, 0.7523], ["I", "2a", 0, 0, 0], ["Br", "2d", 0, 0.5, 0.5], ["Br", "4h", 0, 0.161, 0.5], ["Cl", "4g", 0, 0.3327, 0]], "relaxed_in": "r²SCAN+rVV10", "before_relaxation": {"source": "a calculated one from the Alexandria database", "space_group": "C2/m", "cell": {"a": 8.211, "b": 14.229, "c": 8.145, "beta": 109.83}, "sites": [["K", "4i", 0.2695, 0, 0.753], ["K", "8j", 0.2414, 0.3233, 0.7542], ["I", "2a", 0, 0, 0], ["Br", "2d", 0, 0.5, 0.5], ["Br", "4h", 0, 0.1627, 0.5], ["Cl", "4g", 0, 0.333, 0]]}}, "notes_on_the_results": {"notes": ["No moments survive from a start with parallel spins.", "The band gap is direct, at Γ."], "on_the_method": {"known_error": "On compounds with a large volume per atom in our tests, it missed measured formation enthalpies by 0.06 eV per atom and volumes by 1.7% on average. Its competing phases and elements may have used any of our builds. Put on one zero, their energies agreed within 0.13 meV per atom in nine of ten, but about one magnetic run in fifty ended in another state."}}, "run_times": {"relaxation_and_ground_state": ["The learned potential PET-MAD, first guess at the structure, which DFT may not use (12 atoms): 15 s on 4 vCPUs (AMD EPYC).", "r²SCAN+rVV10 single point, 2 runs (12 atoms): 12 s (20 k-points) and 16 s (3×3×3 k-mesh, spin-polarised) on 4 vCPUs (Intel Xeon).", "r²SCAN+rVV10 single point (12 atoms, 96 k-points): 7 s on 16 vCPUs (Intel Xeon).", "r²SCAN+rVV10 relaxation (12 atoms, 3×3×3 k-mesh, 5 steps): 11 s on 16 vCPUs (Intel Xeon).", "r²SCAN+rVV10 single point with band energies (12 atoms, 3×3×3 k-mesh, bands at 80 k-points): 17 s on 16 vCPUs (Intel Xeon).", "r²SCAN+rVV10 single point with band energies (12 atoms, 3×3×3 k-mesh, bands at 5 k-points): 15 s on 4 vCPUs (Intel Xeon).", "r²SCAN+rVV10+SOC single point with band energies, 2 runs (12 atoms, 20 k-points): 16 s (bands at 10 k-points) and 22 s (with a search for the band edges over many further k-points) on 16 vCPUs (Intel Xeon).", "Together these used 23 vCPU-minutes."]}}